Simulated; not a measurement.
{"formula": "La2ScAl3", "space_group": "R-3m", "property": "plasma frequency and Fermi velocity", "method": {"name": "r²SCAN", "program": "The DFT code and BoltzTraP2 26.3.1", "known_error": "In our tests on 28 metals, its plasma frequencies missed the measured ones by 13% in the median and were mostly too high, most of all in the magnets Fe and FeSn, at 1.7 and 2.6 times the measured."}, "notes": ["BoltzTraP2 interpolated the bands from 1024 irreducible k-points. The sums over the Fermi surface are at 300 K, without spin–orbit coupling. The plasma frequency is Drude's, unscreened. All electrons are taken to have one mean free path λ, which isn't calculated. Correlations that make electrons heavier are left out."], "values": {"plasma_frequency_eV": 2.66, "rms_fermi_velocity_1e5_m_per_s": 3.91, "resistivity_times_mean_free_path_1e-16_ohm_m2": 28.5, "lowest_plasma_frequency_eV": 2.18, "highest_plasma_frequency_eV": 2.87, "resistivity_times_mean_free_path_along_best_axis_1e-16_ohm_m2": 25.0, "resistivity_times_mean_free_path_along_worst_axis_1e-16_ohm_m2": 39.4}, "structure": {"cell": {"a": 5.97, "c": 14.214}, "sites": [["La", "6c", 0, 0, 0.3757], ["Sc", "3a", 0, 0, 0], ["Al", "9d", 0.5, 0, 0.5]], "relaxed_in": "r²SCAN", "starting_structure": "a calculated one from the Alexandria database"}, "ground_state": {"method": "r²SCAN", "program": "dft", "energy_above_hull_meV_per_atom": 7, "magnetic_order": "none"}, "notes_on_the_results": {"notes": ["The plasma frequency is 2.87 eV in the ab plane and 2.18 along c, with a root mean square of 2.66. On their own k-mesh, these sums have 0.43 states per eV and atom at the Fermi level.", "The resistivity times λ is 25.0 × 10⁻¹⁶ Ω m² in the ab plane and 39.4 along c, with a harmonic mean of 28.5."]}, "run_times": {"this_property": ["r²SCAN single point with band energies, 2 runs (6 atoms, 7×7×7 k-mesh): 10 s (bands at 65 k-points) and 17 s (bands at 146 k-points) on 4 vCPUs (AMD EPYC).", "r²SCAN single point with band energies, 5 runs (6 atoms, 7×7×7 k-mesh): from 9 s (bands at 417 k-points) to 13 s (bands at 1,024 k-points) on 16 vCPUs (AMD EPYC), summing to 53 s.", "BoltzTraP2, band interpolation and Boltzmann transport, 4 runs (6 atoms, 4 bands): from 4 s (65 irreducible k-points) to 7 s (1,024 irreducible k-points) on 4 vCPUs (AMD EPYC), summing to 19 s.", "Together these used 17 vCPU-minutes."]}}